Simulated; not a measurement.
{"formula": "CaReO4Cl", "space_group": "C2/m", "property": "band gap", "method": {"name": "HSE06, without phonons or spin–orbit coupling, but for the values that name the coupling", "program": "dft"}, "notes": ["The change that spin–orbit coupling makes to the gap is from HSE06 made self-consistent with it.", "Coordinates of k are in the reciprocal axes of the conventional cell."], "values": {"band_gap_eV": 4.16, "gap_type": "direct", "valence_top_at": "zone-boundary point k = (0, 0, 0.5)", "conduction_bottom_at": "zone-boundary point k = (0, 0, 0.5)", "least_direct_gap_eV": 4.16, "band_gap_with_spin_orbit_eV": 4.14, "least_direct_gap_with_spin_orbit_eV": 4.14}, "structure": {"cell": {"a": 10.475, "b": 7.403, "c": 8.331, "beta": 115.51}, "sites": [["Ca", "4i", 0.1986, 0, 0.1752], ["Re", "4i", 0.388, 0, 0.7177], ["O", "4i", 0.3252, 0, 0.489], ["O", "4i", 0.4291, 0, 0.185], ["O", "8j", 0.1717, 0.3108, 0.2152], ["Cl", "4i", 0.0585, 0, 0.8206]], "relaxed_in": "r²SCAN", "starting_structure": "a calculated one from the Alexandria database"}, "ground_state": {"method": "r²SCAN", "program": "dft", "energy_above_hull_meV_per_atom": 11, "band_gap_eV": 3.26, "band_gap_with_spin_orbit_eV": 3.23, "magnetic_order": "none"}, "notes_on_the_results": {"notes": ["The valence bands are as high at Γ, to within 0.01 eV."], "on_the_method": {"known_error": "In our tests on 35 oxides of early transition metals to which it gave over 4 eV, HSE06's gap was always wider than the measured one, mostly an edge of absorption, by 1.0 eV on average."}}, "run_times": {"this_property": ["HSE06 single point with band energies, 2 runs (14 atoms): 12 s (18 k-points, bands at 4 k-points) and 14 s (16 k-points, bands at 1 k-point) on 16 vCPUs (Intel Xeon).", "HSE06+SOC single point with band energies (14 atoms, 16 k-points, bands at 1 k-point): 68 s on 16 vCPUs (Intel Xeon).", "Together these used 25 vCPU-minutes."]}}